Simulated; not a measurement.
{"material": "A free film of antipolar orthorhombic (Pbca) Hf0.5Zr0.5O2 with (001) faces, 4 layers of cations thick, at its crystal's own lattice, bare", "series": ["A free film of Hf0.5Zr0.5O2 with faces that come from the fluorite cube's {100}, 4 layers of cations thick, at its crystal's own lattice, bare. What changes is the phase and its face.", "A free film of antipolar orthorhombic (Pbca) Hf0.5Zr0.5O2 with (001) faces, at its crystal's own lattice, bare. What changes is the thickness.", "A free film of a compound in the phase antipolar orthorhombic (Pbca) with (001) faces, 4 layers of cations thick, at its crystal's own lattice, bare. What changes is the compound."], "method": "Plane-wave PAW DFT in VASP 6.6.1, with static nuclei and a 600 eV cutoff, on a neutral periodic film of Hf8Zr8O32 with 14 Å of vacuum and a dipole correction. It was cut from the crystal's r²SCAN+rVV10 structure (indexed on a cell of 10.024, 5.238 and 5.063 Å at 90.0°, 90.0° and 90.0°), with a face of 5.238 × 10.024 Å at 90.0°. Hf and Zr fill alternate planes, which cross the film. Energies are on a 2×1 k-mesh that is shifted off Γ. Levels are on a 2×2 one with Γ, which can miss a band's edge, and so are HSE06's energies, as differences from r²SCAN+rVV10's. One-shot HSE06 is HSE06's energy and levels on r²SCAN+rVV10's orbitals, without self-consistency. There is no vibrational energy, substrate or electrode. The learned potential PET-MAD, with an electrostatic term of ours, relaxed 1342 arrangements of a face on 5 cuts of the crystal, with the inside held, and then 87 whole films. It also relaxed 18 starts made from the forms that like films take at another thickness or strain, in a smaller cell or in a like compound, or from its own with Hf and Zr exchanged. With steps from PET-MAD, r²SCAN+rVV10 relaxed 6 structures, and this is the lowest that keeps the phase. The others ended +0.06, +0.10, +0.31, -0.98 and -1.38 eV from it. No larger cell was searched, and no other phase unless this film or a like one fell into it. Every atom was free, with no symmetry. The other functionals' values are single points on that structure and on its crystal's. By our own marks, a film keeps its phase if at most a twentieth of its middle layers' bonds break, as few are new, and as vectors they lie within 0.35 Å of the crystal's on average. A bond that moves by over 1.2 Å counts as broken.", "known_errors": ["r²SCAN+rVV10's bare surface energies, as means over Wulff shapes, against 17 measured on oxides, nearly all by calorimetry on powders: 28% off on average (our mark is 25%), and 7 are too large in size; the changes between them are 79% off (mark 50%), and 37 of 49 go the right way. This missed our marks. The measurements disagree too: monoclinic ZrO2 has 3.45 J/m² by its heat of solution (Radha et al., 2009), and 1.93 by that of adsorbing water (Drazin and Castro, 2015).", "r²SCAN+rVV10's shifts of the outer atoms, against 18 from diffraction on TiO2, Al2O3, MgO and ZnO: 64% off on average (our mark is 40%), and 12 are too large in size; 16 of 18 have the right sign. This missed our marks.", "The crystals' ionisation energies in HSE06, one-shot or self-consistent, against 9 from photoemission on oxides and GaN: 7% off on average (our mark is 10%), and 3 are too large in size; the changes between them are 71% off (mark 50%), and 24 of 27 go the right way. This missed our marks.", "A search with twice the effort, from another seed, found a lower form, by over 0.02 J/m², in 0 of 40 bare films that keep their phase. The largest gain was 0.00 J/m², or 0% of their mean surface energy.", "The records give the forms so found, but a film with no such start may have missed as much.", "In PBEsol, Quantum ESPRESSO's energies for each area differ from VASP's by 1.1% on average, in 82 of our bare films.", "On average over the 306 of our bare Hf0.5Zr0.5O2 films that had both, one-shot HSE06 differs from self-consistent HSE06 by 0.2% in the energy for each area, +0.05 eV (+0.6%) in the ionisation energy and +0.13 eV (+2.4%) in the gap."], "doubts": ["It was cut through a plane of cations, which left at least one face grooved or stepped, with its outer plane only partly filled. Its layers here are equal groups of cations in order of their heights as cut, and one may span two planes.", "Some of these results are doubtful; see the notes after them."], "thickness_at_the_crystal's_density_nm": 1.01, "r²SCAN+rVV10_phase": "Of the 68 bonds that its middle has as cut, it has broken 2, and it has made 2 new. As vectors they lie 0.33 Å from the crystal's. The coordination there is 6.5. So it keeps its phase. It is only metastable, as another film that was found lies 1.38 eV a cell (86 meV per cation) lower in r²SCAN+rVV10, at the same lattice. Of the 84 bonds that that one's middle has as cut, it has broken 13, and it has made 8 new. As vectors they lie 0.69 Å from the crystal's. The coordination there is 6.5. So it has left its phase, as it was cut. Of the compound's crystals that we calculated, each turned and strained to fit, the nearest to its middle is tetragonal (P4₂/nmc), with the atoms a root-mean-square 0.38 Å off, and the next is polar orthorhombic (Pca2₁), at 0.54 Å. That is no close fit.", "energies": {"about": "The film's energy over that of its crystal, for the area of its two faces, so it's their mean.", "surface_energy_J_per_m2": {"r²SCAN+rVV10": 2.061, "r²SCAN": 1.797, "PBEsol": 1.645, "LDA": 1.873, "one-shot HSE06": 1.644, "spread_as_percent_of_the_main_value": 20}, "the_compound's_usual_phase": "monoclinic (P2₁/c)", "the_film's_energy_over_that_phase's_crystal_meV_per_cation": {"r²SCAN+rVV10": 866.1, "r²SCAN": 777.4, "PBEsol": 715.0, "LDA": 794.5, "one-shot HSE06": 728.5}, "its_own_crystal's_part_of_that_meV_per_cation": {"r²SCAN+rVV10": 22.0, "r²SCAN": 41.3, "PBEsol": 41.1, "LDA": 27.2, "one-shot HSE06": 55.1}}, "r²SCAN+rVV10_stress": {"about": "The film's stress beyond its crystal's, as the mean of its two faces. It's positive where a face would shrink, and x is along the cell's first axis.", "surface_stress_N_per_m": {"xx": -3.03, "yy": 1.12, "xy": 0.64}}, "levels_eV": {"the_top's_vacuum_over_the_bottom's": {"r²SCAN+rVV10": 0.0, "r²SCAN": 0.0, "PBEsol": 0.0, "LDA": 0.0}, "about_the_edges": "Against the vacuum beside each face. The film's own edges are its last filled and first empty levels, wherever in the film they lie. The crystal's edges are those of the bulk, placed by the mean potential at the middle layers' cations, so they leave out surface states and confinement.", "the_film's_own_edges": {"r²SCAN+rVV10": {"top": {"ionisation_energy": 6.64, "electron_affinity": 2.32}, "bottom": {"ionisation_energy": 6.64, "electron_affinity": 2.32}, "gap": 4.32}, "one-shot HSE06": {"top": {"ionisation_energy": 7.4, "electron_affinity": 1.91}, "bottom": {"ionisation_energy": 7.4, "electron_affinity": 1.91}, "gap": 5.49}}, "the_crystal's_edges": {"r²SCAN+rVV10": {"top": {"ionisation_energy": 6.81, "electron_affinity": 2.26}, "bottom": {"ionisation_energy": 6.81, "electron_affinity": 2.26}, "gap": 4.55}, "one-shot HSE06": {"top": {"ionisation_energy": 7.57, "electron_affinity": 1.78}, "bottom": {"ionisation_energy": 7.57, "electron_affinity": 1.78}, "gap": 5.78}}}, "r²SCAN+rVV10_structure": {"about": "Coordinations are Hoppe's effective ones, with their weighted bond lengths. An anion's charge is Bader's, with its hydrogens'. A face's anions are those down to 1.2 Å under its outer layer of cations.", "space_group_within_0.05_A": "Pc", "its_cut_leaves_two_like_faces": true, "the_crystal": {"coordination": 6.9, "bond_A": 2.141, "bader_charge_e": 2.67, "anions": ["8 O on 3 cations at 2.11 Å, -1.33 e", "8 O on 4 cations at 2.18 Å, -1.34 e"]}, "layers_of_cations_from_the_top": {"coordination": [5.6, 6.5, 6.5, 5.6], "bond_A": [2.083, 2.13, 2.13, 2.083], "bader_charge_e": [2.59, 2.65, 2.65, 2.59]}, "each_face's_anions_and_any_foreign_ones_inside": {"top": ["1 O on 2 cations at 1.99 Å, -1.26 e", "5 O on 3 cations at 2.11 Å, -1.29 e", "2 O on 4 cations at 2.22 Å, -1.32 e"], "bottom": ["1 O on 2 cations at 1.99 Å, -1.26 e", "5 O on 3 cations at 2.11 Å, -1.29 e", "2 O on 4 cations at 2.22 Å, -1.32 e"]}, "cell_A": [[5.238, 0.0, 0.0], [0.0, 10.024, 0.0], [0.0, 0.0, 25.4]], "fractional_positions": {"O": "0.3392 0.6981 0.7241; 0.8539 0.7988 0.6938; 0.2468 0.9960 0.6623; 0.7108 0.0277 0.6586; 0.7495 0.5291 0.6440; 0.2305 0.4813 0.6414; 0.1959 0.7354 0.6248; 0.6434 0.7878 0.6015; 0.6095 0.2955 0.5887; 0.1173 0.2009 0.5881; 0.2619 0.9754 0.5594; 0.7468 0.0238 0.5575; 0.7657 0.5284 0.5418; 0.2524 0.4705 0.5410; 0.3727 0.7000 0.5171; 0.8905 0.2940 0.5005; 0.8905 0.7940 0.4995; 0.3728 0.2000 0.4829; 0.2524 0.9705 0.4590; 0.7657 0.0283 0.4582; 0.7468 0.5238 0.4425; 0.2619 0.4754 0.4406; 0.1173 0.7009 0.4119; 0.6095 0.7954 0.4113; 0.6434 0.2878 0.3985; 0.1959 0.2354 0.3752; 0.2305 0.9812 0.3586; 0.7495 0.0290 0.3560; 0.7109 0.5276 0.3414; 0.2468 0.4959 0.3377; 0.8539 0.2987 0.3062; 0.3392 0.1980 0.2759", "Hf": "0.0421 0.6267 0.6833; 0.4723 0.1152 0.6060; 0.4760 0.5939 0.5920; 0.0413 0.1119 0.5104; 0.0413 0.6119 0.4896; 0.4760 0.0939 0.4080; 0.4723 0.6151 0.3940; 0.0421 0.1266 0.3167", "Zr": "0.4862 0.8396 0.6784; 0.9645 0.9177 0.6166; 0.9630 0.3865 0.5906; 0.5411 0.8768 0.5086; 0.5411 0.3768 0.4914; 0.9630 0.8864 0.4094; 0.9645 0.4177 0.3834; 0.4862 0.3395 0.3215"}}, "notes_on_the_results": {"doubts": ["Any faces with which it leaves its phase are passed over, so its faces needn't be those that it has at other thicknesses.", "No barrier towards the lower film was calculated, so this one may only rest on a shoulder on the way there."]}, "run_times": ["a crystal's r²SCAN+rVV10 relaxation in VASP, with steps from PET-MAD, 6 runs (12 to 24 atoms): 246 to 776 s each on 16 vCPUs (AMD EPYC, Intel Xeon).", "a search of the faces with the learned potential PET-MAD, 6 runs (48 atoms): 220 to 591 s each on 16 vCPUs (AMD EPYC, Intel Xeon).", "a film's r²SCAN+rVV10 relaxation in VASP, with steps from PET-MAD, 7 runs (48 atoms): 456 to 2,122 s each on 16 vCPUs (AMD EPYC, Intel Xeon).", "relaxations with the learned potential PET-MAD, 5 runs (48 atoms): 48 to 94 s each on 8 vCPUs (AMD EPYC, Intel Xeon).", "a film's single points in VASP, in r²SCAN+rVV10, r²SCAN, PBEsol and the LDA, with Bader's charges by critic2 (48 atoms): 666 s on 16 vCPUs (AMD EPYC).", "a film's one-shot HSE06 single point in VASP, after one in r²SCAN+rVV10 (48 atoms): 990 s on 16 vCPUs (AMD EPYC).", "a crystal's single points in VASP, in r²SCAN+rVV10, r²SCAN, PBEsol and the LDA, with Bader's charges by critic2 (24 atoms): 455 s on 8 vCPUs (AMD EPYC).", "a crystal's one-shot HSE06 single point in VASP, after one in r²SCAN+rVV10, 2 runs (24 atoms): 251 to 337 s each on 16 vCPUs (AMD EPYC).", "a crystal's single points in VASP, in r²SCAN+rVV10, r²SCAN, PBEsol and the LDA, with Bader's charges by critic2, 2 runs (12 to 24 atoms): 322 to 362 s each on 16 vCPUs (AMD EPYC).", "a crystal's one-shot HSE06 single point in VASP, after one in r²SCAN+rVV10 (12 atoms): 210 s on 8 vCPUs (AMD EPYC)."]}